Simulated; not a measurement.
{"material": "amorphous Hf₈₄Al₁₆ oxide", "nominal_atomic_percent": {"Al": 5.48, "Hf": 28.77, "O": 65.75}, "how_its_cells_were_made": "The learned potential PET-MAD-S 1.6 cooled 6 melts of about 101 atoms (starting temperature 4200 to 4500 K) at 93 to 99 K/ps, with its pressure corrected to DFT's, to 45% of their starting temperature, and then to 300 K in a few ps. VASP, in r²SCAN+rVV10 without spin, then relaxed each glass's atoms and volume at 0 K. Springs kept the hot anions from pairing. So fast a quench leaves more disorder than a real glass has, and the composition may really crystallise or unmix.", "cell": "Number 3 of 6. One cell's values scatter about the glass's.", "atoms_in_the_cell": {"Al": 4, "Hf": 29, "O": 64}, "structure": {"method": "A learned potential's quench, last relaxed in r²SCAN+rVV10 by our DFT code.", "cubic_cell_side_angstrom": 10.524, "positions_angstrom": {"Al": [[7.16, 8.78, 7.49], [2.59, 3.78, 0.81], [9.02, 8.81, 9.93], [1.06, 2.44, 7.12]], "Hf": [[4.35, 6.36, 5.23], [6.88, 4.55, 7.19], [3.02, 4.55, 7.97], [4.64, 2.66, 5.86], [3.94, 1.4, 8.68], [1.39, 4.59, 4.84], [2.96, 2.1, 3.12], [8.54, 3.1, 4.73], [2.44, 10.06, 1.29], [5.87, 4.04, 2.71], [7.01, 6.59, 0.03], [5.69, 9.26, 2.88], [8.45, 6.47, 5.45], [0.88, 7.88, 5.07], [4.31, 9.9, 5.87], [9.76, 4.43, 1.93], [4.44, 6.66, 1.61], [0.12, 6.25, 7.8], [1.22, 0.44, 5.04], [8.23, 0.83, 1.75], [1.11, 9.56, 8.51], [4.02, 8.02, 8.63], [8.81, 1.26, 8.03], [0.28, 1.99, 0.09], [1.3, 6.86, 0.31], [8.11, 10.33, 5.08], [7.21, 3.39, 10.09], [5.12, 1.36, 0.95], [9.59, 8.3, 2.25]], "O": [[0.73, 3.96, 0.51], [9.37, 9.95, 0.87], [7.99, 9.44, 3.11], [5.03, 7.22, 10.12], [3.9, 0.21, 10.34], [4.69, 8.22, 4.58], [6.62, 3.1, 5.61], [2.36, 9.28, 5.3], [4.8, 2.77, 3.86], [1.11, 2.5, 5.28], [7.54, 10.48, 7.15], [2.1, 3.9, 3.07], [8.08, 1.38, 3.7], [2.43, 8.39, 9.9], [0.04, 2.37, 8.59], [0.92, 8.0, 7.11], [8.56, 1.7, 10.18], [2.83, 2.47, 7.35], [0.97, 0.55, 7.11], [7.88, 8.36, 5.9], [4.13, 0.4, 2.45], [10.5, 6.28, 1.73], [3.2, 9.86, 7.89], [10.21, 9.68, 4.77], [5.81, 5.12, 0.99], [2.11, 1.93, 1.17], [6.76, 5.2, 9.09], [2.3, 6.53, 4.55], [1.11, 4.35, 7.1], [9.73, 2.31, 1.81], [0.07, 6.12, 5.76], [6.44, 10.43, 1.32], [3.09, 3.39, 9.62], [3.72, 6.52, 7.33], [8.68, 6.48, 7.52], [9.59, 7.32, 3.98], [3.34, 1.1, 5.04], [2.82, 5.63, 0.97], [6.02, 10.32, 4.69], [1.24, 0.21, 10.17], [4.97, 3.91, 7.52], [7.47, 8.3, 9.16], [3.81, 8.53, 1.9], [7.77, 4.38, 3.23], [1.6, 0.43, 3.05], [5.4, 8.7, 7.31], [9.16, 1.55, 6.01], [1.04, 8.56, 1.69], [4.18, 3.12, 1.58], [10.44, 7.71, 9.48], [5.02, 1.02, 7.05], [5.57, 2.13, 9.65], [1.71, 5.84, 9.07], [8.58, 7.6, 0.73], [6.8, 2.51, 1.47], [8.63, 4.51, 6.11], [10.12, 4.21, 3.93], [7.71, 2.96, 8.18], [4.75, 5.62, 3.38], [6.27, 7.54, 1.97], [9.61, 10.0, 8.72], [3.39, 4.42, 5.65], [6.35, 5.99, 5.76], [8.39, 4.8, 0.49]]}}, "density": {"method": "The volume that VASP's r²SCAN+rVV10 gave after the learned potential's quench.", "known_error": "It was 4% from the measured density (root mean square) in 45 oxide glasses and dense films.", "g_per_cm3": 8.99}, "thermal_conductivity": {"method": "Calculated by the harmonic theory of Allen and Feldman, in r²SCAN+rVV10 without spin, by our plane-wave PAW DFT code. That relaxed the cell's atoms again at its volume, to 0.003 eV/Å, and found its force constants by perturbation theory, at 500 eV and Γ. They were interpolated to 4×4×4 wavevectors, with the long-ranged forces of the Born charges. A mode's diffusivity sums its couplings to the others by the heat flux, and we gave that sum's delta function a Gaussian's standard deviation of 1.2 meV, which is four spacings of the lower half of the modes. The modes have Bose–Einstein statistics, and the structure is frozen at every temperature. Anharmonicity, the long free paths of sound waves, any electrons' heat and a film's interfaces are left out.", "known_error": "It usually reads low, and it failed its check on films. For about 55 bulk oxide glasses at room temperature, it gave a median 0.8 of the measured value, and 0.65 to 1.1 for eight in ten. About a quarter of those were measured as diffusivities, which we multiplied by our own heat capacities. For 19 oxide and nitride films the median was 0.8 too, but that range was 0.5 to 1.6, and it predicted the changes between one laboratory's films no better than assuming none. In–Zn and In–Ga–Zn oxides read 0.45 to 0.75, and no oxide of Hf or Zr could be checked. Other temperatures are nearly unchecked, and the cold values can be much lower still, as Si₃N₄'s was at 100 K.", "at_300_k_w_per_m_k": 0.879, "along_x_y_and_z_at_300_k_w_per_m_k": [0.833, 0.89, 0.913], "by_temperature_w_per_m_k": {"100 K": 0.417, "150 K": 0.581, "200 K": 0.711, "250 K": 0.808, "300 K": 0.879, "400 K": 0.968, "500 K": 1.02, "600 K": 1.05}}, "dielectric_response": {"method": "Perturbation theory in r²SCAN+rVV10 by our DFT code, on a shifted 2×2×2 mesh, with the ions' part from the harmonic modes at Γ. One soft mode can dominate that part in a cell.", "known_error": "These weren't themselves checked against measurements. In 356 oxide cells both constants were a median 2% above those of a method in VASP, whose static constant erred by about 25% against measured oxides. That one was 1.6 to 1.8 times too high for five of nine films with much La or Zr, and only 0.4 to 0.6 of the four highest measured constants, those of Nb₂O₅, SrTa₂O₆, LaLuO₃ and a bismuth borate.", "electronic_dielectric_constant": 4.28, "static_dielectric_constant": 18.6, "mean_born_charges_e": {"Al": 3.12, "Hf": 5.0, "O": -2.46}}, "run_times": ["r²SCAN+rVV10 relaxation, perturbation theory with a field and Allen–Feldman sums in our DFT code (97 atoms): 764 s on 16 vCPUs (AMD EPYC)."]}